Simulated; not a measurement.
{"formula": "K2PtO2", "space_group": "Immm", "property": "spin–orbit splittings at the band edges", "method": {"name": "r²SCAN with spin–orbit coupling", "program": "dft", "known_error": "In our tests on 11 semiconductors with no atom heavier than tellurium, r²SCAN's split-off energies were typically 5% under the measured ones (in Carrier and Wei, arXiv:cond-mat/0403409), while its gaps are usually too narrow, and its spin splittings have had only one test against measurement (Sakano et al., arXiv:1205.3005)."}, "notes": ["The bands, and so the gap, were made self-consistent with spin–orbit coupling, with no atom moved.", "The crystal has an inversion, which with time reversal keeps every level twofold, so no band's spins are split.", "Coordinates of k are in the reciprocal axes of the conventional cell.", "The remaining notes are on the crystal's structure and ground state.", "In our tests on compounds of Rh, Ir, Pd, Pt or Au with oxygen or a halogen, the gap in r²SCAN was typically 30 to 50% narrower than HSE06's, which may itself be too wide."], "values": {"r²SCAN_gap_without_the_coupling_eV": 2.15, "r²SCAN_gap_with_the_coupling_eV": 2.17, "valence_top_at": "near k = (0.5, 0, 0)", "conduction_bottom_at": "zone-boundary point k = (0.5, 0.5, 0.5)", "valence_spin_splitting_meV": 0, "valence_spin_splitting_coefficient_α_eV_Å": 0, "conduction_spin_splitting_meV": 0, "conduction_spin_splitting_coefficient_α_eV_Å": 0}, "structure": {"cell": {"a": 3.19, "b": 5.989, "c": 8.588}, "sites": [["K", "4i", 0, 0, 0.3252], ["Pt", "2b", 0, 0.5, 0.5], ["O", "4g", 0, 0.2182, 0]], "relaxed_in": "r²SCAN", "starting_structure": "a calculated one from the Alexandria database"}, "ground_state": {"method": "r²SCAN", "program": "dft", "energy_above_hull_meV_per_atom": 0, "magnetic_order": "none"}, "notes_on_the_results": {"notes": ["Without the coupling, neither edge is a threefold level that lies clear of the other bands, so no split-off energy is given.", "The remaining notes are on the crystal's structure and ground state.", "An estimate puts this formula's other structure higher. It rests on a stored DFT result in the DFT code's r²SCAN+rVV10, shifted by a fit to the scale of the DFT code's r²SCAN. Only the shift depends on a structure that a learned potential relaxed."]}, "run_times": {"this_property": ["r²SCAN+SOC single point with band energies (5 atoms, 135 k-points, with a search for the band edges over many further k-points): 6 s on 16 vCPUs (AMD EPYC)."]}}